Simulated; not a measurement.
{"subject": "A step of wet etching: the Si–Si bond of Si(BH₃⁻)(SiH₃)(OH)–SiH₃, attacked in water by F⁻, with 3 further water molecules", "context": "The cluster is a free molecule that stands for one site of silicon with boron, with no lattice to hold it. The etchant is met in ammonium fluoride and buffered HF. Clusters and etchants are crossed systematically, so this needn't be a workable etch, and one step's rate isn't a film's etch rate.", "cluster_smiles": "[BH3-][Si:1](O)([SiH3])[SiH3:2]", "etchant_smiles": "[F-:3]", "numbered_atoms": "1 is the centre, 2 leaves it, and 3 or an atom like it attacks. Protons on N, O, S and halogens are free to move, so the names are of the starting forms.", "total_charge": -2, "method": {"search": "A learned potential (OrbMol-v2), with a correction for the solvent that we fitted to DFT, searched at random for the complexes, intermediates and saddles, with protons passing directly or by way of the other molecules. It kept only paths on which the named etchant breaks the named bond, though a water may bind the centre too, and which leave the cluster's other bonds whole. So an attack by another of the molecules, on another bond or on a capping group may be faster. Most of that search ran on a quicker network that we taught to copy the potential, which then refined the lowest. All structures are closed shells, so no path by way of radicals, or of the solid's own electrons and holes, was searched.", "structures_and_vibrations": "B3LYP-D4 in PySCF, in a C-PCM continuum of water with SMD's radii (but at least 2 Å for metals), then converged the lowest candidates, followed each saddle downhill to both its ends by relaxations in short steps, and gave the vibrations, by differences of its forces. Its basis is def2-SVP on H to F, and def2-TZVP on heavier atoms without the main groups' f functions, with diffuse functions on N, chalcogens and halogens. Every structure, vibration and energy here is from DFT or beyond. ", "energies": "Final energies are single points by PySCF, in the def2-TZVPD basis with density fitting, in SMD's continuum of water at 25 °C, with SMD18's radii for Br and I and at least 2 Å for each metal. Elements past Kr have def2's scalar-relativistic core potentials, and there is no other relativity, no spin–orbit coupling and no counterpoise correction. The second continuum is C-PCM, with 1.2 times the van der Waals radii (1.32 Å for H, and at least 2.4 Å for metals) and no surface tensions. The values in a vacuum are on the same structures. There most ions with two or more negative charges don't bind their last electrons, which only the basis holds in. CCSD(T) is a composite estimate of its basis limit in a vacuum, with ωB97M-V's solvation energy added: Hartree–Fock in quadruple zeta, MP2's correlation extrapolated from triple and quadruple zeta (both by PySCF), and Psi4's DLPNO-CCSD(T) less its local MP2 in triple zeta, with its normal cut-offs, but for a tight one on pairs and looser ones on triples. The bases are jun-cc-pV(n+d)Z for H, B to F and Al to Cl, cc-pwCVnZ for the d block, and aug-cc-pwCVnZ less its highest diffuse shell for the heavier p block, with core potentials from Cu on. The d block's outer cores and the heavier p block's d shells are correlated, and other cores are frozen. On 14 small reactions of ours, the local approximation was 0.014 eV (0.6% of their mean size) from canonical CCSD(T) on average, and at most 0.04 eV (3%), and bound every complex a little too weakly.", "charges_and_bond_orders": "Charges, Wiberg's bond orders (both in intrinsic atomic orbitals) and frontier levels are ωB97M-V's in SMD. Atoms are numbered by their lines in that point's own structure, and angles are in degrees.", "free_energies": "A free energy adds to each method's energy the zero-point and thermal terms of a rigid rotor and harmonic oscillator, with Grimme's free-rotor entropy for soft modes, at 1 mol/L. Each state is the lowest arrangement that was found for it, with no symmetry number or entropy of conformers, so values are for one bond. Changes of conformer and of hydrogen bonds, the moves of protons away from an intermediate's centre or within the reactants' and products' complexes, and a metal's uptake of water are all taken to be fast.", "barriers_and_rates": "The barrier is the largest rise in free energy along the path, from the separate reactants, their complex, or any intermediate that is reached before that rise's top. B3LYP-D4, with estimated thermal terms, judges which minima off the path are so reached. But where such a minimum seemed deep enough to raise the barrier, and its way in lay within about 30 kJ/mol of that top, ωB97M-V at 25 °C settles it for all methods. Every method's barrier is along the path that is lowest by ωB97M-V, which needn't be its own lowest. Rates are Eyring's, with no tunnelling or recrossing. The continuum is that of pure water at 25 °C at every temperature, which is a rough stand-in for a hot or concentrated bath, and its own entropy is counted in the energy. Bringing molecules together costs a gas's entropy here, so a barrier from the separate reactants probably grows too fast with temperature, by roughly 15 kJ/mol in 100 K, and these rates give no reliable activation energy."}, "known_errors": "These calculations missed their check against measurements, in every method. On 31 measured rates of molecules in water, ωB97M-V's barriers are 13 kJ/mol (17%) off on average, which is over a hundredfold in rate. It orders 49 of 53 clearly different pairs of molecules' rates rightly, but its differences are about as far off as the measured ones are large. Against 19 etch rates of Si, Ge and their compounds, each taken as one site's barrier, it's 27 kJ/mol (30%) off, and orders only 16 of 21 clear pairs rightly, so it doesn't predict selectivities. Its 22 activation energies are 30 kJ/mol (51%) too low on average. No molecule tested an oxidation, fluoride's attack on Si, or any bond of Si or Ge but Si–O, and nothing tested HfO₂, ZrO₂, a low-k film or any III–V compound but AlN. For Si–Si and Si–H bonds, ωB97M-V's barriers are 4 kJ/mol (5%) off on average against five etch rates of silicon, in baths with no oxidant. In our own tests, three new searches in place of the one, with an earlier and less thorough way of following them up, moved 102 barriers by 4 kJ/mol (6%) on average, 13 of them by over 10, and by at most 26. Converging and vibrating the structures again in a triple-zeta basis on every atom moved 21 smaller cases' barriers by 1.2 kJ/mol (1.4%) on average, and by at most 4. The forces leave out the grid's response. Adding it, on a finer grid, moved 34 structures' free energies by 0.3 kJ/mol on average (0.4% of a typical barrier), and by at most 3.", "separate_reactants": {"about": "The zero of every level is the cluster alone at 1 mol/L, and the etchant together with its waters at 1 mol/L, each in the continuum.", "cluster": {"centre": "Si2", "centre's_charge": 0.69, "centre's_neighbours": [{"atoms": "Si2–Si5", "group": "SiH₃, which leaves", "length_ang": 2.366, "bond_order": 0.94, "charge": 0.3}, {"atoms": "Si2–B1", "group": "BH₃", "length_ang": 2.0, "bond_order": 1.02, "charge": -0.73, "angle_from_the_leaving_atom": 115}, {"atoms": "Si2–O3", "group": "OH", "length_ang": 1.711, "bond_order": 0.7, "charge": -0.91, "hydrogen_bonds_accepted": 0, "angle_from_the_leaving_atom": 107}, {"atoms": "Si2–Si4", "group": "SiH₃", "length_ang": 2.365, "bond_order": 0.94, "charge": 0.3, "angle_from_the_leaving_atom": 102}], "highest_filled_eV": -8.431, "lowest_empty_eV": 0.899}, "etchant_with_its_waters": {"molecules": "F⁻ + 3 H₂O", "highest_filled_eV": -11.043, "imaginary_modes_counted_as_real_per_cm": ["44i"]}}, "mechanism": "direct: no adduct of the new group was found to lie on the path", "lowest_path_found": [{"point": "the reactants' complex", "molecules": "BSi₃H₁₀O⁻ + F⁻ + 3 H₂O", "free_energy_at_25_C_kJ_per_mol": {"ωB97M-V": 24.2, "PBE0-D3(BJ)": 23.0, "r²SCAN-D4": 19.9, "LC-ωPBE-D3(BJ)": 28.0, "CCSD(T)": 25.3, "ωB97M-V in C-PCM": 26.7}, "energy_without_thermal_terms_by_ωB97M-V_kJ_per_mol": -38.8, "centre": "Si2", "centre's_charge": 0.69, "centre's_neighbours": [{"atoms": "Si2–Si5", "group": "SiH₃, which leaves", "length_ang": 2.369, "bond_order": 0.93, "charge": 0.29}, {"atoms": "Si2–B1", "group": "BH₃", "length_ang": 2.009, "bond_order": 1.0, "charge": -0.75, "angle_from_the_leaving_atom": 113}, {"atoms": "Si2–O3", "group": "OH", "length_ang": 1.694, "bond_order": 0.73, "charge": -0.95, "hydrogen_bonds_accepted": 0, "angle_from_the_leaving_atom": 107}, {"atoms": "Si2–Si4", "group": "SiH₃", "length_ang": 2.359, "bond_order": 0.95, "charge": 0.32, "angle_from_the_leaving_atom": 102}], "imaginary_modes_counted_as_real_per_cm": ["36i"]}, {"point": "saddle 1", "what": "Between the two ends of its descents, Si2–F6 forms and Si2–Si5 breaks.", "unstable_mode_per_cm": "76i", "that_mode_mostly_changes": ["Si2–Si5"], "free_energy_at_25_C_kJ_per_mol": {"ωB97M-V": 78.4, "PBE0-D3(BJ)": 91.5, "r²SCAN-D4": 86.7, "LC-ωPBE-D3(BJ)": 104.4, "CCSD(T)": 89.1, "ωB97M-V in C-PCM": 76.7}, "energy_without_thermal_terms_by_ωB97M-V_kJ_per_mol": 18.5, "centre": "Si2", "centre's_charge": 1.1, "centre's_neighbours": [{"atoms": "Si2–Si5", "group": "SiH₃, which leaves", "length_ang": 3.143, "bond_order": 0.26, "charge": -0.21}, {"atoms": "Si2–B1", "group": "BH₃", "length_ang": 1.999, "bond_order": 1.0, "charge": -0.78, "angle_from_the_leaving_atom": 86}, {"atoms": "Si2–O3", "group": "OH", "length_ang": 1.717, "bond_order": 0.66, "charge": -0.88, "hydrogen_bonds_accepted": 1, "angle_from_the_leaving_atom": 82}, {"atoms": "Si2–Si4", "group": "SiH₃", "length_ang": 2.356, "bond_order": 0.93, "charge": 0.29, "angle_from_the_leaving_atom": 78}, {"atoms": "Si2–F6", "group": "F", "length_ang": 1.745, "bond_order": 0.47, "charge": -0.59, "hydrogen_bonds_accepted": 2, "angle_from_the_leaving_atom": 170}]}, {"point": "intermediate 1", "what": "an intermediate with the bond broken and a new group on the centre", "molecules": "BSi₂H₇OF⁻ + SiH₃⁻ + 3 H₂O", "free_energy_at_25_C_kJ_per_mol": {"ωB97M-V": 48.7, "PBE0-D3(BJ)": 60.0, "r²SCAN-D4": 51.6, "LC-ωPBE-D3(BJ)": 74.8, "CCSD(T)": 56.9, "ωB97M-V in C-PCM": 39.6}, "energy_without_thermal_terms_by_ωB97M-V_kJ_per_mol": -13.5, "centre": "Si2", "centre's_charge": 1.22, "centre's_neighbours": [{"atoms": "Si2–Si5", "group": "SiH₃, which leaves", "length_ang": 4.179, "bond_order": 0, "charge": -0.27}, {"atoms": "Si2–B1", "group": "BH₃", "length_ang": 1.982, "bond_order": 1.0, "charge": -0.8, "angle_from_the_leaving_atom": 157}, {"atoms": "Si2–O3", "group": "OH", "length_ang": 1.681, "bond_order": 0.73, "charge": -0.87, "hydrogen_bonds_accepted": 2, "angle_from_the_leaving_atom": 46}, {"atoms": "Si2–Si4", "group": "SiH₃", "length_ang": 2.379, "bond_order": 0.91, "charge": 0.26, "angle_from_the_leaving_atom": 67}, {"atoms": "Si2–F6", "group": "F", "length_ang": 1.673, "bond_order": 0.57, "charge": -0.61, "hydrogen_bonds_accepted": 0, "angle_from_the_leaving_atom": 87}], "imaginary_modes_counted_as_real_per_cm": ["27i"]}, {"point": "saddle 2", "what": "Between the two ends of its descents, H13 moves from O3 to Si5.", "unstable_mode_per_cm": "1104i", "that_mode_mostly_changes": ["O3–H13", "Si5–H13"], "free_energy_at_25_C_kJ_per_mol": {"ωB97M-V": 59.8, "PBE0-D3(BJ)": 65.2, "r²SCAN-D4": 49.5, "LC-ωPBE-D3(BJ)": 80.3, "CCSD(T)": 68.5, "ωB97M-V in C-PCM": 52.3}, "energy_without_thermal_terms_by_ωB97M-V_kJ_per_mol": 4.9, "centre": "Si2", "centre's_charge": 1.22, "centre's_neighbours": [{"atoms": "Si2–Si5", "group": "SiH₃, which leaves", "length_ang": 4.071, "bond_order": 0, "charge": -0.01}, {"atoms": "Si2–B1", "group": "BH₃", "length_ang": 1.99, "bond_order": 0.99, "charge": -0.8, "angle_from_the_leaving_atom": 154}, {"atoms": "Si2–O3", "group": "OH", "length_ang": 1.653, "bond_order": 0.81, "charge": -0.94, "hydrogen_bonds_accepted": 2, "angle_from_the_leaving_atom": 43}, {"atoms": "Si2–Si4", "group": "SiH₃", "length_ang": 2.389, "bond_order": 0.89, "charge": 0.24, "angle_from_the_leaving_atom": 68}, {"atoms": "Si2–F6", "group": "F", "length_ang": 1.682, "bond_order": 0.55, "charge": -0.62, "hydrogen_bonds_accepted": 0, "angle_from_the_leaving_atom": 93}], "other_changing_bonds": [{"atoms": "O3–H13", "length_ang": 1.236, "bond_order": 0.39}, {"atoms": "Si5–H13", "length_ang": 1.845, "bond_order": 0.54}]}, {"point": "the products' complex", "molecules": "BSi₂H₆OF²⁻ + SiH₄ + 3 H₂O", "free_energy_at_25_C_kJ_per_mol": {"ωB97M-V": -41.4, "PBE0-D3(BJ)": -18.4, "r²SCAN-D4": -36.1, "LC-ωPBE-D3(BJ)": -24.5, "CCSD(T)": -34.2, "ωB97M-V in C-PCM": -36.9}, "energy_without_thermal_terms_by_ωB97M-V_kJ_per_mol": -91.5, "centre": "Si2", "centre's_charge": 1.25, "centre's_neighbours": [{"atoms": "Si2–Si5", "group": "SiH₄, which leaves", "length_ang": 4.359, "bond_order": 0, "charge": 0.57}, {"atoms": "Si2–B1", "group": "BH₃", "length_ang": 1.994, "bond_order": 0.97, "charge": -0.82}, {"atoms": "Si2–O3", "group": "O", "length_ang": 1.625, "bond_order": 0.9, "charge": -1.02, "hydrogen_bonds_accepted": 3}, {"atoms": "Si2–Si4", "group": "SiH₃", "length_ang": 2.4, "bond_order": 0.86, "charge": 0.21}, {"atoms": "Si2–F6", "group": "F", "length_ang": 1.693, "bond_order": 0.54, "charge": -0.63, "hydrogen_bonds_accepted": 0}]}], "barrier": {"at_25_C_kJ_per_mol": {"ωB97M-V": 78.4, "PBE0-D3(BJ)": 91.5, "r²SCAN-D4": 86.7, "LC-ωPBE-D3(BJ)": 104.4, "CCSD(T)": 89.1, "ωB97M-V in C-PCM": 76.7}, "range_over_the_methods_kJ_per_mol": 27.7, "that_range_as_percent_of_ωB97M-V's_barrier": 35, "by_ωB97M-V_it_runs": "from the separate reactants to saddle 1", "its_parts_by_ωB97M-V_kJ_per_mol": {"energy_in_a_vacuum": 199.8, "the_continuum": -181.3, "zero_point_energy": 5.3, "thermal_enthalpy": 0.0, "minus_T_times_entropy": 54.6}, "the_same_rise_by_the_structures'_B3LYP-D4_kJ_per_mol": 103.3}, "rates": [{"celsius": 25, "barrier_by_ωB97M-V_kJ_per_mol": 78.4, "log10_of_the_rate_per_second_with_1_mol_per_L_of_etchant": {"ωB97M-V": -0.9, "PBE0-D3(BJ)": -3.2, "r²SCAN-D4": -2.4, "LC-ωPBE-D3(BJ)": -5.5, "CCSD(T)": -2.8, "ωB97M-V in C-PCM": -0.7}, "log10_of_the_dilute_rate_constant_from_the_separate_reactants_by_ωB97M-V_L_per_mol_s": -0.9}, {"celsius": 80, "barrier_by_ωB97M-V_kJ_per_mol": 88.4, "log10_of_the_rate_per_second_with_1_mol_per_L_of_etchant": {"ωB97M-V": -0.2, "PBE0-D3(BJ)": -2.1, "r²SCAN-D4": -1.4, "LC-ωPBE-D3(BJ)": -4.0, "CCSD(T)": -1.8, "ωB97M-V in C-PCM": 0.0}}], "net_reaction": {"about": "That bond's reaction with the neutral reagent, between separate molecules in the continuum with no explicit water, each at 1 mol/L but for water, which is pure. Against eight measured equilibria, ωB97M-V's net reactions are 28 kJ/mol (109%) too favourable for the four in which HF replaces a borate's OH, and 6 (47%) off on average for the rest. Against the NBS tables (Wagman et al., J. Phys. Chem. Ref. Data 11, Suppl. 2, 1982), ωB97M-V in SMD hydrates a lone HF 14 kJ/mol (43%) too weakly, and a water 4 kJ/mol (16%) too strongly, which by itself makes the side with HF too high.", "smiles": "F + [BH3-][Si](O)([SiH3])[SiH3] >> [BH3-][Si](O)(F)[SiH3] + [SiH4]", "free_energy_at_25_C_kJ_per_mol": {"ωB97M-V": -148.5, "PBE0-D3(BJ)": -123.8, "r²SCAN-D4": -140.4, "LC-ωPBE-D3(BJ)": -133.9, "CCSD(T)": -140.8, "ωB97M-V in C-PCM": -150.0}, "energy_without_thermal_terms_by_ωB97M-V_kJ_per_mol": -141.9}, "other_saddles_or_held_points": {"about": "These are the structures' own B3LYP-D4 energies, with no thermal terms, above the reactants' complex. None is on the paths above.", "list": [{"between": ["intermediate 1", "an adduct"], "is_a_saddle": true, "energy_kJ_per_mol": 71.0, "changing_bonds_ang": ["Si–Si 3.05"]}]}, "starts_in_the_search": 9784, "doubts": ["With a charge of -2, the continuum's errors are likely to be much larger than usual."], "series": ["Si(SiH₃)(OH)R–SiH₃, in which what changes is the group R on the centre", "Si(BH₃⁻)(SiH₃)(OH)–SiH₃ with each etchant"], "structures_ang": {"the separate cluster": ["B 1.246 1.333 1.239", "Si 0.284 0.367 -0.224", "O 0.659 1.012 -1.764", "Si -2.073 0.405 -0.034", "Si 0.738 -1.952 -0.334", "H 2.466 1.209 1.079", "H 0.921 2.526 1.223", "H 0.902 0.811 2.307", "H 0.239 0.589 -2.528", "H -2.618 1.793 0.061", "H -2.786 -0.239 -1.179", "H -2.529 -0.309 1.197", "H 2.199 -2.247 -0.440", "H 0.256 -2.656 0.892", "H 0.095 -2.642 -1.494"], "the reactants' complex": ["B -0.352 1.952 0.715", "Si 0.630 0.833 -0.635", "O -0.017 -0.670 -1.075", "Si 0.871 1.930 -2.709", "Si 2.889 0.449 -0.033", "F -1.288 -2.057 0.752", "O -1.967 -4.500 0.146", "O -3.046 -0.081 0.972", "O 0.138 -1.090 2.747", "H 0.222 3.048 0.741", "H -0.323 1.447 1.842", "H -1.524 2.118 0.351", "H -0.484 -1.186 -0.367", "H 1.567 1.114 -3.750", "H -0.438 2.330 -3.311", "H 1.665 3.187 -2.564", "H 3.038 -0.283 1.261", "H 3.643 1.729 0.131", "H 3.652 -0.351 -1.040", "H -1.992 -4.537 -0.821", "H -1.705 -3.564 0.358", "H -2.464 0.692 0.848", "H -2.429 -0.851 0.900", "H 0.103 -0.145 2.517", "H -0.390 -1.514 2.024"], "saddle 1": ["B -1.894 -0.787 0.853", "Si 0.007 -0.308 0.461", "O 0.390 0.774 -0.817", "Si 1.735 -0.252 2.062", "Si -0.585 2.372 1.992", "F 0.580 -1.664 -0.476", "O -0.754 -2.259 -2.884", "O -1.085 0.515 -3.098", "O 3.059 -1.290 -1.660", "H -2.571 -0.410 -0.114", "H -2.300 -0.255 1.887", "H -1.955 -2.021 0.948", "H -0.288 -2.226 -2.028", "H 1.222 -0.066 3.449", "H 2.550 -1.515 2.113", "H 2.728 0.833 1.809", "H 0.072 3.697 2.390", "H -0.995 1.926 3.388", "H -1.933 2.947 1.561", "H -0.942 -1.310 -3.061", "H 3.036 -0.355 -1.911", "H -1.993 0.763 -2.866", "H -0.567 0.659 -2.265", "H 2.182 -1.448 -1.259", "H 0.302 1.679 -0.473"], "intermediate 1": ["B -0.875 0.503 -2.365", "Si -0.332 1.098 -0.553", "O -0.281 -0.140 0.582", "Si 1.712 2.293 -0.321", "Si 1.307 0.759 3.276", "F -1.430 2.179 0.099", "O 1.106 -2.419 -0.400", "O -1.322 -2.756 -1.903", "O -2.262 -2.021 0.617", "H -0.036 -0.309 -2.769", "H -1.991 -0.024 -2.299", "H -0.909 1.483 -3.114", "H 0.179 0.088 1.472", "H 2.892 1.381 -0.326", "H 1.810 3.134 0.907", "H 1.904 3.224 -1.476", "H 2.808 1.006 3.147", "H 0.942 2.127 3.849", "H 1.354 0.005 4.605", "H 0.731 -1.609 0.007", "H 0.384 -2.699 -1.000", "H -1.224 -1.861 -2.282", "H -1.768 -2.582 -1.042", "H -3.115 -1.561 0.617", "H -1.584 -1.302 0.672"], "saddle 2": ["B -0.916 0.973 -2.200", "Si -0.506 1.132 -0.259", "O -0.324 -0.276 0.587", "Si 1.376 2.502 0.275", "Si 1.273 -0.036 3.211", "F -1.734 1.949 0.548", "O 0.865 -2.294 -0.738", "O -1.407 -2.358 -2.342", "O -2.454 -1.990 0.356", "H -1.071 2.105 -2.672", "H 0.039 0.413 -2.750", "H -1.955 0.316 -2.360", "H 0.299 -0.199 1.652", "H 1.392 3.747 -0.556", "H 2.670 1.812 -0.014", "H 1.461 2.967 1.692", "H 0.823 1.044 4.171", "H 1.349 -1.229 4.143", "H 2.741 0.306 3.070", "H 1.650 -1.939 -1.181", "H 0.481 -1.522 -0.236", "H -1.506 -1.397 -2.493", "H -0.545 -2.419 -1.865", "H -1.715 -1.355 0.530", "H -2.286 -2.253 -0.571"], "the products' complex": ["B 0.489 1.490 1.910", "Si 1.043 0.980 0.063", "O 1.302 -0.591 -0.265", "Si -0.315 1.856 -1.711", "Si -2.970 -0.403 1.055", "F 2.497 1.761 -0.313", "O -0.180 -1.831 -2.054", "O 0.981 -2.218 1.771", "O 3.347 -1.300 -1.771", "H -0.586 0.935 2.168", "H 1.356 1.116 2.716", "H 0.351 2.720 1.982", "H 0.360 -1.340 -1.360", "H -0.509 3.339 -1.629", "H 0.242 1.611 -3.080", "H -1.698 1.288 -1.741", "H -3.081 1.066 0.895", "H -1.813 -0.920 0.293", "H -4.212 -1.035 0.534", "H 2.944 -1.778 -2.510", "H 2.568 -1.013 -1.200", "H 0.702 -1.653 2.506", "H 1.107 -1.578 0.999", "H -2.831 -0.748 2.490", "H -1.094 -1.754 -1.746"]}, "run_times": ["search by a learned potential (OrbMol-v2) plus a model of solvation (25 atoms): 736 s on 32 vCPUs (AMD EPYC).", "convergence of saddles, with the descents to their ends, by B3LYP-D4 in C-PCM water, in PySCF, 2 runs (25 atoms): 427 to 1,205 s each on 8 vCPUs (AMD EPYC).", "relaxation of the lowest candidates by B3LYP-D4 in C-PCM water, in PySCF, 4 runs (25 atoms): 46 to 394 s each on 8 vCPUs (AMD EPYC, Intel Xeon).", "vibrations by B3LYP-D4 in C-PCM water, in PySCF, 6 runs (15 to 25 atoms): 143 to 836 s each on 16 vCPUs (AMD EPYC, Intel Xeon).", "search by a learned potential (OrbMol-v2) plus a model of solvation, 3 runs (10 to 15 atoms): 18 to 170 s each on 16 vCPUs (AMD EPYC, Intel Xeon).", "relaxation of the lowest candidates by B3LYP-D4 in C-PCM water, in PySCF, 5 runs (2 to 15 atoms): 12 to 149 s each on 4 vCPUs (AMD EPYC, Intel Xeon).", "vibrations by B3LYP-D4 in C-PCM water, in PySCF, 4 runs (2 to 12 atoms): 7 to 198 s each on 4 vCPUs (AMD EPYC, Intel Xeon).", "search by a learned potential (OrbMol-v2) plus a model of solvation, 2 runs (2 to 5 atoms): 11 to 16 s each on 4 vCPUs (AMD EPYC).", "def2-TZVPD single points in PySCF, in four functionals in SMD water, and in ωB97M-V also in C-PCM and a vacuum, 10 runs (2 to 25 atoms): 11 to 864 s each on 4 vCPUs (AMD EPYC, Intel Xeon)."]}